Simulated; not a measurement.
{"formula": "C2H4F7OSb", "space_group": "P2_1/c", "property": "Bader charges", "method": {"name": "r²SCAN+rVV10, with Bader's analysis of the density", "program": "our DFT code", "known_error": "In our tests on over 100 crystals, our DFT code's and VASP's mean charges of an element differed by 0.01 e in the median, and by about 0.3 e at most, in perchlorates, where our DFT code's match a calculation with all the electrons."}, "notes": ["Sites are numbered by element in the order of the structure's list, and are given only where an element's atoms differ by 0.05 e or more.", "A Bader charge is not an oxidation state: in a salt it's usually smaller, and in an alloy it also counts how the atoms share the space.", "Our own script averages the atoms' charges, and gives any maximum of the density on a bond between two like atoms of a non-metal or metalloid to those atoms.", "The values leave out spin–orbit coupling.", "The remaining notes are on the crystal's structure and ground state.", "In a crystal of molecules, the gap in r²SCAN+rVV10 was typically 35 to 45% narrower than by G₀W₀ in our tests."], "structure": {"cell": {"a": 9.891, "b": 7.277, "c": 9.948, "beta": 112.29}, "sites": [["Sb", "4e", 0.2356, 0.2373, 0.1686], ["H", "4e", 0.0206, 0.7267, 0.1945], ["H", "4e", 0.3942, 0.6269, 0.9623], ["H", "4e", 0.4029, 0.6417, 0.5289], ["H", "4e", 0.4165, 0.6818, 0.3562], ["C", "4e", 0.1391, 0.7292, 0.2386], ["C", "4e", 0.3719, 0.7291, 0.4341], ["O", "4e", 0.2098, 0.7149, 0.3703], ["F", "4e", 0.0806, 0.0948, 0.6463], ["F", "4e", 0.1244, 0.1325, 0.986], ["F", "4e", 0.1443, 0.0704, 0.2562], ["F", "4e", 0.2029, 0.7472, 0.149], ["F", "4e", 0.3222, 0.0931, 0.5823], ["F", "4e", 0.341, 0.157, 0.852], ["F", "4e", 0.3874, 0.0649, 0.1984]], "relaxed_in": "r²SCAN+rVV10", "starting_structure": "a measured one from the Crystallography Open Database"}, "values": {"mean_charges_e": {"Sb": 3.4, "H": 0.18, "C": 1.0, "O": -1.13, "F": -0.71}, "charges_of_unlike_sites_e": {"H1": 0.3, "H2": 0.14, "H3": 0.15, "H4": 0.13, "C1": 1.7, "C2": 0.29, "F1": -0.72, "F2": -0.71, "F3": -0.72, "F4": -0.66, "F5": -0.71, "F6": -0.72, "F7": -0.72}, "mean_basin_volumes_Å3": {"Sb": 8.2, "H": 5.0, "C": 7.3, "O": 13.2, "F": 15.5}}, "ground_state": {"method": "r²SCAN+rVV10", "program": "our DFT code", "energy_above_hull_meV_per_atom": 185, "magnetic_order": "none"}, "notes_on_the_results": {"notes": ["The remaining notes are on the crystal's structure and ground state.", "Its volume ends 7% smaller than in the measured structure from which it began. The calculation leaves out thermal and zero-point expansion."]}, "run_times": {"this_property": ["Our DFT code, r²SCAN+rVV10 single point with Bader charges (60 atoms, 60 k-points): 51 s on 16 vCPUs (Intel Xeon)."]}}